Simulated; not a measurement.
{"formula": "LaY3", "space_group": "P6_3/mmc", "property": "relaxed structure and formation energy", "method": {"name": "r²SCAN", "program": "dft", "known_error": "On alloys and other crystals with few anions or none in our tests, it missed measured formation enthalpies by 0.05 eV per atom and volumes by 1.5% on average. Its competing phases and elements may have used any of our builds. Put on one zero, their energies agreed within 0.13 meV per atom in nine of ten, but about one magnetic run in fifty ended in another state."}, "notes": ["A learned potential took the relaxation's first steps, and DFT finished it. No distortion of lower symmetry was looked for, except any that an order of spins or orbitals brings, so the crystal may be unstable against one.", "The hull is built from a list of measured and predicted phases of these elements, in the same method. Most of those were relaxed by a learned potential and then loosely by DFT, which in a few left the potential's cell as it was.", "In our tests the cohesive energies of 22 transition metals missed by 0.4 eV per atom on average, and a compound carries its elements' errors in proportion.", "The states at the Fermi level are averaged over about 0.1 eV.", "The formation energy is relative to double hcp La and hcp Y (ferromagnetic in r²SCAN, unlike the real metal; the moments lower that metal by about 40 meV per Y atom).", "r²SCAN can give a metal moments that are too large, or that the real one lacks, and can choose the wrong order."], "caution": "Some of these results are doubtful; see the notes after them.", "structure": {"cell": {"a": 7.411, "c": 5.933}, "sites": [["La", "2c", "1/3", "2/3", 0.25], ["Y", "6h", 0.8368, 0.6736, 0.25]], "relaxed_in": "r²SCAN", "before_relaxation": {"source": "a calculated one from the Alexandria database", "space_group": "P6_3/mmc", "cell": {"a": 7.355, "c": 5.799}, "sites": [["La", "2c", "1/3", "2/3", 0.25], ["Y", "6h", 0.8348, 0.6696, 0.25]]}}, "values": {"formation_energy_eV_per_atom": 0.026, "energy_above_hull_meV_per_atom": 26, "cohesive_energy_eV_per_atom": 4.05, "band_gap_eV": 0.0, "states_at_fermi_level_per_eV_per_atom": 0.92, "unenhanced_sommerfeld_coefficient_mJ_per_K2_per_mol_of_atoms": 2.16, "density_g_per_cm3": 4.77, "volume_Å3_per_atom": 35.28, "magnetic_order": "ferromagnetic", "kind_of_order_is_decided_in_this_method": false, "net_moment_μB_per_formula_unit": 2.72, "dimensions_of_bonding": 3, "is_polar": false, "nearest_neighbours_Å": {"Y–Y": 3.63, "La–Y": 3.68}, "neighbours": {"La": "12 Y (6 at 3.68 and 6 at 3.71 Å) [anticuboctahedron]", "Y": "8 Y (6 at 3.63 and 2 at 3.78 Å) and 4 La (2 at 3.68 and 2 at 3.71 Å) [anticuboctahedron]"}, "lowest_mixture_of_other_formulas": [{"formula": "Y", "share_of_atoms": 0.75}, {"formula": "La", "share_of_atoms": 0.25}], "energy_above_that_mixture_meV_per_atom": 26}, "notes_on_the_results": {"notes": ["Learned potentials relaxed some other structures of this formula and put them higher, and DFT didn't calculate them, so one may still be lower. The nearest are in space groups Pm-3m and I4/mmm, and are estimated to lie about 35 and 35 meV per atom higher.", "The relaxed crystal is itself among the listed phases, one built by analogy with a form of LaTb₃.", "The magnetic order is undecided, since the lowest states are too close to rank with confidence."]}, "run_times": {"relaxation_and_ground_state": ["The learned potential PET-MAD, first guess at the structure, which DFT may not use (8 atoms): 8 s on 4 vCPUs (AMD EPYC).", "r²SCAN single point, 21 runs (8 atoms): from 7 s (150 k-points, light settings) to 90 s (150 k-points, spin-polarised, light settings) on 4 vCPUs (AMD EPYC), summing to 16 min.", "r²SCAN single point, 8 runs (spin-polarised, light settings): from 11 s (16 atoms, 75 k-points) to 52 s (16 atoms, 108 k-points) on 16 vCPUs (AMD EPYC), summing to 3.5 min.", "r²SCAN relaxation, 10 runs (spin-polarised): from 13 s (8 atoms, 175 k-points, 3 steps) to 56 s (16 atoms, 245 k-points, 3 steps) on 16 vCPUs (AMD EPYC), summing to 5.7 min.", "r²SCAN single point, 4 runs (8 atoms, 150 k-points, spin-polarised, light settings): 2.0 to 4.9 min each on 4 vCPUs (AMD EPYC), summing to 15 min.", "r²SCAN single point (8 atoms, 150 k-points, spin-polarised, light settings): 3.1 min on 16 vCPUs (AMD EPYC).", "r²SCAN single point with band energies (8 atoms, 490 k-points, bands at 92 k-points, spin-polarised): 18 s on 16 vCPUs (AMD EPYC).", "Together these used 5.4 vCPU-hours."]}}